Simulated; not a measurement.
{"formula": "Y3IrAu2In3", "space_group": "P-62m", "property": "relaxed structure and formation energy", "method": {"name": "r²SCAN", "program": "our DFT code", "known_error": "On alloys and other crystals with few anions or none in our tests, it missed measured formation enthalpies by 0.05 eV per atom and volumes by 1.5% on average. Its competing phases and elements may have used any of our builds. Put on one zero, their energies agreed within 0.13 meV per atom in nine of ten, but about one magnetic run in fifty ended in another state."}, "notes": ["A learned potential took the relaxation's first steps, and DFT finished it. No distortion of lower symmetry was looked for, except any that an order of spins or orbitals brings, so the crystal may be unstable against one.", "The values with spin–orbit coupling rest on a further run, with no atom moved. All the others leave it out. In our tests on six compounds, our DFT code and VASP differed by 0.01 eV per atom on average in the coupling's effect on the formation energy.", "The hull is built from a list of measured and predicted phases of these elements, in the same method. Most of those were relaxed by a learned potential and then loosely by DFT, which in a few left the potential's cell as it was.", "In our tests the cohesive energies of 22 transition metals missed by 0.4 eV per atom on average, and a compound carries its elements' errors in proportion.", "The states at the Fermi level are averaged over about 0.1 eV.", "The formation energy is relative to hcp Y (ferromagnetic in r²SCAN, unlike the real metal; the moments lower that metal by about 40 meV per Y atom), fcc Ir, fcc Au and tetragonal In.", "Our list of phases has no other structure of this formula, so none was compared."], "structure": {"cell": {"a": 7.668, "c": 3.944}, "sites": [["Y", "3f", 0.3961, 0, 0], ["Ir", "1a", 0, 0, 0], ["Au", "2d", "1/3", "2/3", 0.5], ["In", "3g", 0.7456, 0, 0.5]], "relaxed_in": "r²SCAN", "before_relaxation": {"source": "a calculated one from the Open Quantum Materials Database", "space_group": "P-62m", "cell": {"a": 7.737, "c": 3.953}, "sites": [["Y", "3f", 0.3964, 0, 0], ["Ir", "1a", 0, 0, 0], ["Au", "2d", "1/3", "2/3", 0.5], ["In", "3g", 0.7447, 0, 0.5]]}}, "values": {"formation_energy_eV_per_atom": -0.858, "energy_above_hull_meV_per_atom": 0, "cohesive_energy_eV_per_atom": 4.58, "band_gap_eV": 0.0, "states_at_fermi_level_per_eV_per_atom": 0.6, "unenhanced_sommerfeld_coefficient_mJ_per_K2_per_mol_of_atoms": 1.4, "density_g_per_cm3": 9.9, "volume_Å3_per_atom": 22.31, "magnetic_order": "none", "formation_energy_with_spin_orbit_eV_per_atom": -0.879, "band_gap_with_spin_orbit_eV": 0.0, "states_at_fermi_level_with_spin_orbit_per_eV_per_atom": 0.62, "dimensions_of_bonding": 3, "is_polar": false, "nearest_neighbours_Å": {"Ir–In": 2.77, "Au–In": 2.91, "Y–Ir": 3.04}, "neighbours": {"Y": "1 Ir at 3.04 Å, 4 Au at 3.07 Å and 6 In (4 at 3.32 and 2 at 3.33 Å)", "Ir": "6 In at 2.77 Å and 3 Y at 3.04 Å", "Au": "3 In at 2.91 Å and 6 Y at 3.07 Å", "In": "2 Ir at 2.77 Å, 2 Au at 2.91 Å, 6 Y (4 at 3.32 and 2 at 3.33 Å) and 2 In at 3.38 Å"}, "shortest_distances_of_other_pairs_Å": {"Y–Y": 3.94, "Ir–Ir": 3.94, "Au–Au": 3.94}, "lowest_mixture_of_other_formulas": [{"formula": "YAuIn", "space_group": "P-62m", "share_of_atoms": 0.667, "formation_energy_eV_per_atom": -0.868, "structure_is_from": "the Materials Project"}, {"formula": "YIrIn", "space_group": "P-62m", "share_of_atoms": 0.333, "formation_energy_eV_per_atom": -0.803, "structure_is_by_analogy": true}], "energy_above_that_mixture_meV_per_atom": -12}, "notes_on_the_results": {"notes": ["The relaxed crystal is itself among the listed phases, one from OQMD.", "No lower state came from starting with parallel spins."]}, "run_times": {"relaxation_and_ground_state": ["The learned potential PET-MAD, first guess at the structure, which DFT may not use (9 atoms): 18 s on 4 vCPUs (AMD EPYC).", "Our DFT code, r²SCAN single point, 5 runs (9 atoms): from 11 s (225 k-points, light settings) to 24 s (637 k-points) on 4 vCPUs (AMD EPYC), summing to 96 s.", "Our DFT code, r²SCAN relaxation (9 atoms, 225 k-points, 7 steps): 29 s on 4 vCPUs (AMD EPYC).", "Our DFT code, r²SCAN single point with band energies (9 atoms, 250 k-points, bands at 128 k-points): 13 s on 16 vCPUs (AMD EPYC).", "Our DFT code, r²SCAN single point with density of states (9 atoms, 128 k-points, 1,024-point k-mesh for the density of states): 22 s on 4 vCPUs (AMD EPYC).", "Our DFT code, r²SCAN+SOC single point with density of states (9 atoms, 128 k-points, 1,024-point k-mesh for the density of states): 37 s on 16 vCPUs (AMD EPYC).", "Together these used 24 vCPU-minutes."]}}